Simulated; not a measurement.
{"formula": "Rb2NiMnSe4", "space_group": "Fddd", "property": "orbital make-up of the electronic states", "method": {"name": "r²SCAN+rVV10, with Löwdin's projections of the states", "program": "our DFT code", "known_error": "In our tests on 61 crystals, our DFT code and VASP agreed within 0.05 eV on a centre and 1 point on a share nine times in ten, but another choice of orbitals often changes a share by 10 to 60% of itself, and typically moves a centre by 0.1 eV, or by 0.3 for an early metal's d and 0.7 for a metal's p."}, "notes": ["Our DFT code projects the states on free atoms' orbitals, made orthogonal by Löwdin's method, and our own script averages over energy, so counts and shares are approximate.", "A shell's centre is the mean energy of the middle 80% of its filled states, over all its element's atoms, and its marks are the means around their 10% and 90% points. Its count includes its share of the bonds, so a formally empty shell has one too.", "Energies are from the Fermi level, and states are counted down to −12 eV, or −17 for Rb 4p and Se 4p. A shell may have gaps between its marks, so its centre is a mean and needn't be a level. Weight in a distant band can pull a mark far out, and the centre too.", "Densities of states are of both spins, and are converged to about 5%, except beside narrow peaks and in dips. Those at the Fermi level are averaged over about 0.1 eV, so beside a steep edge they take in its tail.", "The empty d shell of Rb isn't projected on, though those of Ca, Sr and Ba are. So the other atoms' figures take in part of that weight, and can read up to about a fifth higher than they would beside one of those three.", "The rest of the states lies in shells that aren't named, such as most elements' outer s, or in no orbital, as between the atoms. Most metals' empty p shells aren't projected on, so their neighbours' counts and shares take in part of that weight.", "These states are calculated without spin–orbit coupling, which would split Rb 4p and Se 4p.", "The remaining notes are on the crystal's structure and ground state.", "Without a U, r²SCAN+rVV10 can turn an insulating sulfide or selenide with moments into a metal, as r²SCAN did GaV₄S₈ in our tests, though most such metals had no gap in HSE06 either.", "r²SCAN+rVV10 can give a metal moments that are too large, or that the real one lacks, and can choose the wrong order."], "values": {"filled_shells": {"Rb 4p": {"electrons_per_atom": 6.0, "centre_eV": -10.87, "lower_mark_eV": -11.0, "upper_mark_eV": -10.8}, "Ni 3d": {"electrons_per_atom": 8.5, "centre_eV": -2.44, "lower_mark_eV": -4.0, "upper_mark_eV": -0.6}, "Mn 3d": {"electrons_per_atom": 5.4, "centre_eV": -2.8, "lower_mark_eV": -4.0, "upper_mark_eV": -0.7}, "Se 4p": {"electrons_per_atom": 4.8, "centre_eV": -2.46, "lower_mark_eV": -4.2, "upper_mark_eV": -0.5}}, "states_at_the_fermi_level_per_eV_per_atom": 0.37, "mean_states_per_eV_per_atom_in_ranges_from_the_fermi_level": {"−1.5 to 0 eV": 0.7, "−0.3 to 0 eV": 0.59, "0 to 0.3 eV": 0.31, "0 to 1.5 eV": 0.33}, "shares_at_the_fermi_level_percent": {"Se 4p": 63, "Mn 3d": 17, "Ni 3d": 17, "the rest": 4}, "states_at_the_fermi_level_per_eV_per_atom_of_its_element": {"Ni 3d": 0.5, "Mn 3d": 0.51, "Se 4p": 0.47}}, "structure": {"origin_choice": 2, "cell": {"a": 5.713, "b": 13.384, "c": 23.712}, "sites": [["Rb", "16g", 0.125, 0.125, 0.305], ["Ni", "8a", 0.125, 0.125, 0.125], ["Mn", "8b", 0.125, 0.125, 0.625], ["Se", "32h", 0.1277, 0.2784, 0.8193]], "relaxed_in": "r²SCAN+rVV10", "starting_structure": "a calculated one from the Alexandria database"}, "ground_state": {"method": "r²SCAN+rVV10", "program": "our DFT code", "energy_above_hull_meV_per_atom": 65, "magnetic_order": "antiferromagnetic"}, "notes_on_the_results": {"notes": ["Within 1.5 eV of the Fermi level the density of states, per eV and atom and averaged over about 0.1 eV, is highest (1.25) at −0.70 eV. It stays above half of that from −0.93 to −0.18 eV. Within 1.5 eV of the Fermi level it is lowest (0.023) at +0.55 eV."]}, "run_times": {"this_property": ["Our DFT code, r²SCAN+rVV10 single point with density of states (16 atoms, 7×7×7 k-mesh, 13×13×13 k-mesh for the density of states, spin-polarised): 22 min on 16 vCPUs (Intel Xeon)."]}}